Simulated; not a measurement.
{"property": "hyperfine couplings of a paramagnetic defect, as ESR and ENDOR would see them", "host": "β-Ga₂O₃", "formula": "Ga2O3", "defect": "Be on a site of Ga", "symbol": "Be_Ga", "charge": 0, "spin_S": "1/2", "lies_on": "site 1 of Ga's 2 kinds (4 O at a mean 1.84 Å in the crystal)", "method": "Every coupling is calculated by DFT, and not measured, in the plane-wave PAW program VASP 6.6.1 (a patched build), with the tensors as in Szász, Hornos, Marsman and Gali (Phys. Rev. B 88, 075202). Each is under its method's name: the screened hybrid HSE06; DD-PBE0, an unscreened hybrid with a share of 1/ε∞ = 0.265 of exact exchange (with ε∞ from r²SCAN in our DFT code); the meta-GGA r²SCAN; or the GGA PBEsol. With less exact exchange a trapped carrier tends to spread further. The cell has 170 sites, on r²SCAN's lattice from our DFT code, with the Γ point alone, a cutoff of 405 eV and the PAW files Be_sv, Ga_d_GW and O. The starting structure and the spin came from an earlier search over sites, shapes and spins, in r²SCAN and HSE06 in our DFT code. HSE06 relaxed it at that spin, aiming at forces under 0.05 eV/Å. Each method was then made self-consistent at that one structure and spin, from HSE06's orbitals. The contact term includes VASP's perturbative term for the core's polarisation at O, which VASP finds with a GGA's potential in every method. It leaves out the frozen core's polarisation at Ga. The calculation is scalar-relativistic, with no spin–orbit coupling, and so has no g shift and no orbital term. It has no vibrations either. Nuclear spins, moments and abundances are from EasySpin's table, after Stone (IAEA INDC(NDS)-0658 and 0650).", "lab_check": "For nuclei other than transition-metal guests' own, the method passed its check against 73 measured couplings of 45 centres: HSE06's median error in a coupling's size was 7%, with 65 within 30%. DD-PBE0's was 7%, r²SCAN's 10% and PBEsol's 19%. HSE06's median error in 16 measured quadrupole couplings' sizes was 8%, and 58 of 71 centres had the point group of their source's model. Signs weren't checked, and many of the measured values were read from abstracts or from others' tables. Another 8 measured centres have no finished calculation.", "known_error": "In tests in HSE06 on a few centres, the largest coupling of the atom with the most spin changed by up to 7% in a cell twice as large (5 centres, in SiC, AlN, Si₃N₄ and HfO₂), by up to 3% with a higher cutoff and finer grids (9 centres), and by under 1% when relaxed further (10). In the first two of those tests, weaker couplings changed by up to 11% and 6%. All of those were at the Γ point. For five more centres in smaller cells of InGaZnO₄, In₂O₃ and ZnO, three of them at a mean-value point, the higher cutoff and finer grids changed none by over 4%. In narrower gaps the spin reaches further, and the errors are larger: for Se⁺ in Si, in PBEsol, 512 sites on a mesh changed the nearest Si's coupling by about 20%, and a weaker one by over a factor of two. Each PAW file was tested on a few small radicals or free ions, against all-electron X2C in PySCF in the same functional, with the coupling's operator by our own code. Each isotope below has VASP's error in a for the worst test with s-like spin, and for the worst with pure p or d spin, whose a comes from polarisation alone, where there was such a test. Those errors are percentages of the all-electron HSE06 value, and a positive one lies on the side away from zero. With p or d spin, much of r²SCAN's and PBEsol's difference from HSE06 in a is this error in the core's treatment, so b and the atoms' spins compare the functionals more fairly. The field gradients weren't tested in that way. Quadrupole couplings of B, Zn, Ga, Ge and In may be somewhat off. Searching 61 defects again, with three times the random moves, found a lower state at 7 of their 183 stable charges (4%).", "definitions": "Couplings are for H = S·A·I, with the state's whole spin S, and include the sign of the isotope's magnetic moment. The isotropic part a is the contact term. The axial part b is half of the dipolar principal value of largest size, so an axial tensor has a + 2b along its axis and a − b across it. At g = 2, 28.0 MHz splits a line by 1 mT. Vzz is the electric field gradient's principal value of largest size, and η is |Vxx − Vyy|/|Vzz|. In the methods other than HSE06, b and Vzz are from the principal values whose axes lie nearest to HSE06's. An atom's spin is the net spin, in electrons, of all the space that is nearer to it than to any other atom, so a vacancy's is shared among its neighbours. The parts by angular momentum are those within its PAW sphere, which misses much of a diffuse orbital and can take in some of a neighbour's. Places are in Å from the defect's middle. They and the axes are in the Cartesian frame of the primitive cell below. A small v is a vacancy.", "notes": ["The quadrupole coupling of Be may be somewhat too large, through its PAW file.", "In r²SCAN the a of Be is a little rough. "], "structure_in_HSE06": {"in_words": "One Be lies 0.31 Å from a 4-fold site of Ga, with 4 O at 1.60 to 1.98 Å.", "atoms_as_element_x_y_z_spin": ["Be 0.00 0.00 0.00 -0.01", "O 0.85 -1.36 0.00 0.02", "O 0.85 1.36 0.00 0.02", "O -1.33 0.00 0.97 0.00", "O -0.45 0.00 -1.93 0.92"]}, "spin_on_all_atoms_by_element": {"HSE06": {"Be": -0.01, "Ga": -0.02, "O": 1.02}, "DD-PBE0": {"Be": -0.01, "Ga": -0.02, "O": 1.02}, "r²SCAN": {"Be": -0.01, "Ga": -0.02, "O": 1.03}, "PBEsol": {"Be": -0.01, "Ga": -0.02, "O": 1.02}}, "isotopes": {"⁹Be": {"I": "3/2", "γ/2π_MHz/T": -5.983, "Q_barn": 0.0529, "natural_abundance_percent": 100.0, "tests_on_radicals": {"with s-like spin": {"all_electron_a_in_HSE06_MHz": -180, "VASP's_error_percent": {"HSE06": 0, "r²SCAN": -8, "PBEsol": 1}}, "VASP's_error_in_b_in_HSE06_percent": -4}}, "¹⁷O": {"I": "5/2", "γ/2π_MHz/T": -5.774, "Q_barn": -0.0256, "natural_abundance_percent": 0.038, "tests_on_radicals": {"with s-like spin": {"all_electron_a_in_HSE06_MHz": -275, "VASP's_error_percent": {"HSE06": 3, "r²SCAN": 15, "PBEsol": 6}}, "with pure p spin": {"all_electron_a_in_HSE06_MHz": -58.8, "VASP's_error_percent": {"HSE06": 5, "r²SCAN": 69, "PBEsol": 19}}, "VASP's_error_in_b_in_HSE06_percent": 2}}, "⁶⁹Ga": {"I": "3/2", "γ/2π_MHz/T": 10.248, "Q_barn": 0.171, "natural_abundance_percent": 60.108, "tests_on_radicals": {"with s-like spin": {"all_electron_a_in_HSE06_MHz": 1783, "VASP's_error_percent": {"HSE06": -1, "r²SCAN": -3, "PBEsol": 0}}, "with pure p spin": {"all_electron_a_in_HSE06_MHz": -310, "VASP's_error_percent": {"HSE06": 22, "r²SCAN": 31, "PBEsol": 5}}, "VASP's_error_in_b_in_HSE06_percent": -2}}}, "about_the_shells": "No symmetry was imposed on the runs. The approximate point group has those of the crystal's operations that keep the nearby atoms within 0.07 Å (0.2 Å in a flexible network, if its bonds match), and the main spins and their couplings within 15%, in HSE06 or on a mesh if one was run. Spins and tensors are averaged over it, since the supercell and its k-point often have less symmetry than the defect. Where they split like nuclei by more than that, the group found is too low. A shell is the nuclei of one element that lie about as far from the defect's middle and whose principal values match within about 5% of the largest, by symmetry or by chance. Its values are their mean, and its place, neighbours and axis are those of one of them. Only the defect's own atoms, those with the most spin and the most strongly coupled are given, and none that lies nearly as close to the defect's image in the next cell. The values are for one frozen structure, whose spin can be gathered on fewer atoms than ESR finds. A real centre that hops or tunnels between like distortions shows their average, and one on another of the host's sites may differ.", "approximate_point_group": "Cs", "shells": [{"nucleus": "⁹Be", "count": 1, "role": "the defect's own", "place_Å": "0.00 0.00 0.00", "from_the_nearest_atom_with_the_most_spin_Å": 1.98, "neighbours": "3 O at 1.60 to 1.65 Å", "spin_on_each_atom": {"HSE06": -0.006, "DD-PBE0": -0.006, "r²SCAN": -0.008, "PBEsol": -0.007}, "spin_in_its_sphere_in_HSE06": {"s": -0.001, "p": -0.004}, "isotropic_a_MHz": {"HSE06": 2.07, "DD-PBE0": 2.03, "r²SCAN": 2.49, "PBEsol": 2.15}, "axial_b_MHz": {"HSE06": -1.02, "DD-PBE0": -1.03, "r²SCAN": -0.88, "PBEsol": -0.63}, "principal_values_in_HSE06_MHz": [3.11, 3.07, 0.04], "axis_of_b_in_HSE06": "0.17 0.00 0.99", "quadrupole_coupling_eQVzz/h_MHz": {"HSE06": 1.33, "DD-PBE0": 1.33, "r²SCAN": 1.22, "PBEsol": 1.13}, "η_in_HSE06": 0.1}, {"nucleus": "¹⁷O", "count": 1, "role": "the one with the most spin in HSE06", "place_Å": "-0.45 0.00 -1.93", "neighbours": "1 Be at 1.98 Å and 2 Ga at 2.09 Å", "spin_on_each_atom": {"HSE06": 0.919, "DD-PBE0": 0.925, "r²SCAN": 0.845, "PBEsol": 0.669}, "spin_in_its_sphere_in_HSE06": {"s": 0.013, "p": 0.725}, "isotropic_a_MHz": {"HSE06": -51.6, "DD-PBE0": -52.9, "r²SCAN": -102, "PBEsol": -26.7}, "core's_part_of_a_in_HSE06_MHz": 115, "axial_b_MHz": {"HSE06": -134, "DD-PBE0": -134, "r²SCAN": -124, "PBEsol": -96.7}, "principal_values_in_HSE06_MHz": [-319, 82.5, 81.5], "axis_of_b_in_HSE06": "1.00 0.00 0.08", "quadrupole_coupling_eQVzz/h_MHz": {"HSE06": -14.2, "DD-PBE0": -14.4, "r²SCAN": -12.7, "PBEsol": -8.7}, "η_in_HSE06": 0.03}, {"nucleus": "⁶⁹Ga", "count": 2, "place_Å": "-0.18 -1.57 -3.27", "from_the_nearest_atom_with_the_most_spin_Å": 2.09, "neighbours": "6 O at 1.92 to 2.09 Å", "spin_on_each_atom": {"HSE06": -0.007, "DD-PBE0": -0.006, "r²SCAN": -0.007, "PBEsol": -0.006}, "spin_in_its_sphere_in_HSE06": {"s": -0.003, "p": -0.006}, "isotropic_a_MHz": {"HSE06": -50.9, "DD-PBE0": -50.5, "r²SCAN": -51.9, "PBEsol": -54.8}, "axial_b_MHz": {"HSE06": -0.89, "DD-PBE0": -0.9, "r²SCAN": -1.17, "PBEsol": -0.91}, "principal_values_in_HSE06_MHz": [-52.7, -50.2, -49.9], "axis_of_b_in_HSE06": "-0.21 0.72 0.66", "quadrupole_coupling_eQVzz/h_MHz": {"HSE06": 20.3, "DD-PBE0": 20.5, "r²SCAN": 18.5, "PBEsol": 16.0}, "η_in_HSE06": 0.18}, {"nucleus": "¹⁷O", "count": 2, "place_Å": "0.85 -1.36 0.00", "from_the_nearest_atom_with_the_most_spin_Å": 2.69, "neighbours": "1 Be at 1.60 Å and 2 Ga at 1.83 to 1.94 Å", "spin_on_each_atom": {"HSE06": 0.021, "DD-PBE0": 0.019, "r²SCAN": 0.039, "PBEsol": 0.073}, "spin_in_its_sphere_in_HSE06": {"s": 0.001, "p": 0.019}, "isotropic_a_MHz": {"HSE06": -2.96, "DD-PBE0": -2.98, "r²SCAN": -5.23, "PBEsol": -3.78}, "core's_part_of_a_in_HSE06_MHz": 3.09, "axial_b_MHz": {"HSE06": -3.99, "DD-PBE0": -3.76, "r²SCAN": -6.84, "PBEsol": -11.5}, "principal_values_in_HSE06_MHz": [-10.9, 1.1, 0.96], "axis_of_b_in_HSE06": "0.15 -0.43 0.89", "quadrupole_coupling_eQVzz/h_MHz": {"HSE06": 5.6, "DD-PBE0": 5.61, "r²SCAN": 5.13, "PBEsol": 4.55}, "η_in_HSE06": 0.42}, {"nucleus": "⁶⁹Ga", "count": 2, "place_Å": "2.76 -1.49 0.31", "from_the_nearest_atom_with_the_most_spin_Å": 4.19, "neighbours": "6 O at 1.94 to 2.09 Å", "spin_on_each_atom": {"HSE06": 0.0, "DD-PBE0": 0.0, "r²SCAN": 0.0, "PBEsol": 0.0}, "isotropic_a_MHz": {"HSE06": -3.09, "DD-PBE0": -2.94, "r²SCAN": -5.71, "PBEsol": -8.25}, "axial_b_MHz": {"HSE06": 0.22, "DD-PBE0": 0.22, "r²SCAN": 0.2, "PBEsol": 0.2}, "principal_values_in_HSE06_MHz": [-3.39, -3.24, -2.64], "axis_of_b_in_HSE06": "0.78 -0.35 0.52", "quadrupole_coupling_eQVzz/h_MHz": {"HSE06": 9.44, "DD-PBE0": 9.5, "r²SCAN": 9.01, "PBEsol": 8.91}, "η_in_HSE06": 0.38}, {"nucleus": "⁶⁹Ga", "count": 2, "place_Å": "-0.07 -2.92 -0.30", "from_the_nearest_atom_with_the_most_spin_Å": 3.36, "neighbours": "4 O at 1.83 to 1.87 Å", "spin_on_each_atom": {"HSE06": 0.0, "DD-PBE0": 0.0, "r²SCAN": 0.0, "PBEsol": 0.0}, "isotropic_a_MHz": {"HSE06": -2.83, "DD-PBE0": -2.69, "r²SCAN": -6.34, "PBEsol": -10.0}, "axial_b_MHz": {"HSE06": 0.42, "DD-PBE0": 0.42, "r²SCAN": 0.39, "PBEsol": 0.28}, "principal_values_in_HSE06_MHz": [-3.32, -3.18, -1.99], "axis_of_b_in_HSE06": "-0.15 0.83 -0.54", "quadrupole_coupling_eQVzz/h_MHz": {"HSE06": 22.1, "DD-PBE0": 22.2, "r²SCAN": 21.5, "PBEsol": 21.3}, "η_in_HSE06": 0.23}, {"nucleus": "⁶⁹Ga", "count": 1, "place_Å": "1.31 0.00 -5.94", "from_the_nearest_atom_with_the_most_spin_Å": 4.38, "neighbours": "4 O at 1.83 to 1.88 Å", "spin_on_each_atom": {"HSE06": 0.0, "DD-PBE0": 0.0, "r²SCAN": 0.0, "PBEsol": 0.0}, "isotropic_a_MHz": {"HSE06": -2.56, "DD-PBE0": -2.5, "r²SCAN": -3.36, "PBEsol": -3.78}, "axial_b_MHz": {"HSE06": 0.2, "DD-PBE0": 0.2, "r²SCAN": 0.2, "PBEsol": 0.18}, "principal_values_in_HSE06_MHz": [-2.88, -2.64, -2.16], "axis_of_b_in_HSE06": "-0.02 0.00 1.00", "quadrupole_coupling_eQVzz/h_MHz": {"HSE06": 18.0, "DD-PBE0": 18.0, "r²SCAN": 17.3, "PBEsol": 17.0}, "η_in_HSE06": 0.47}, {"nucleus": "⁶⁹Ga", "count": 1, "place_Å": "2.72 0.00 -2.60", "from_the_nearest_atom_with_the_most_spin_Å": 3.24, "neighbours": "4 O at 1.82 to 1.86 Å", "spin_on_each_atom": {"HSE06": -0.001, "DD-PBE0": -0.001, "r²SCAN": -0.001, "PBEsol": -0.001}, "isotropic_a_MHz": {"HSE06": -2.22, "DD-PBE0": -2.18, "r²SCAN": -2.32, "PBEsol": -3.98}, "axial_b_MHz": {"HSE06": 0.48, "DD-PBE0": 0.48, "r²SCAN": 0.48, "PBEsol": 0.44}, "principal_values_in_HSE06_MHz": [-2.83, -2.58, -1.26], "axis_of_b_in_HSE06": "0.97 0.00 -0.22", "quadrupole_coupling_eQVzz/h_MHz": {"HSE06": -16.1, "DD-PBE0": -16.1, "r²SCAN": -15.7, "PBEsol": -15.2}, "η_in_HSE06": 0.61}], "agreement_between_methods": {"about": "Each is against HSE06. The overlap is 1 − Σ|s − s′|/Σ(|s| + |s′|) over all atoms, and is 1 where their spins are the same. The counts and the mean are over the shells above that have a principal value of 5 MHz or more in HSE06, and the mean is of the changes' sizes, in the principal value whose axis lies nearest to that of HSE06's largest. DD-PBE0 has nearly HSE06's share of exact exchange in this host, so their agreement is little test.", "DD-PBE0": {"overlap_of_the_atoms'_spins": 0.99, "shells_with_the_same_sign_of_a": "3 of 3", "same_strongest_shell": true, "mean_change_in_the_largest_principal_value_percent": 2}, "r²SCAN": {"overlap_of_the_atoms'_spins": 0.92, "shells_with_the_same_sign_of_a": "3 of 3", "same_strongest_shell": true, "mean_change_in_the_largest_principal_value_percent": 29}, "PBEsol": {"overlap_of_the_atoms'_spins": 0.76, "shells_with_the_same_sign_of_a": "3 of 3", "same_strongest_shell": true, "mean_change_in_the_largest_principal_value_percent": 61}}, "host_crystal": {"space_group": "C2/m", "primitive_cell_Å": ["0.0000 3.0398 0.0000", "-1.3888 0.0000 5.6410", "6.1283 -1.5199 0.0022"], "supercell_matrix": [[-2, -2, -1], [-4, 1, 0], [1, -1, -2]], "nearest_image_Å": 12.6}, "run_times": ["a rough start in PBEsol or PBEsol+U, an HSE06 relaxation, and the couplings in HSE06 and then in the three other methods, in VASP (170 atoms): 23,549 s on 32 vCPUs (AMD EPYC)."]}